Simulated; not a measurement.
{"formula": "SrMgAgIn2", "space_group": "Imm2", "property": "relaxed structure and formation energy", "method": {"name": "r²SCAN", "program": "dft", "known_error": "On alloys and other crystals with few anions or none in our tests, it missed measured formation enthalpies by 0.05 eV per atom and volumes by 1.5% on average. Its competing phases and elements may have used any of our builds. Put on one zero, their energies agreed within 0.13 meV per atom in nine of ten, but about one magnetic run in fifty ended in another state."}, "notes": ["A learned potential took the relaxation's first steps, and DFT finished it. No distortion of lower symmetry was looked for, except any that an order of spins or orbitals brings, so the crystal may be unstable against one.", "The hull is built from a list of measured and predicted phases of these elements, in the same method. Most of those were relaxed by a learned potential and then loosely by DFT, which in a few left the potential's cell as it was.", "In our tests the cohesive energies of 22 transition metals missed by 0.4 eV per atom on average, and a compound carries its elements' errors in proportion.", "The states at the Fermi level are averaged over about 0.1 eV.", "A label such as In1 counts that element's sites, in the structure's order.", "Our list of phases has no other structure of this formula, so none was compared."], "structure": {"cell": {"a": 4.519, "b": 4.654, "c": 12.53}, "sites": [["Sr", "2a", 0, 0, 0], ["Mg", "2b", 0, 0.5, 0.2428], ["Ag", "2a", 0, 0, 0.6084], ["In", "2a", 0, 0, 0.3886], ["In", "2b", 0, 0.5, 0.7373]], "relaxed_in": "r²SCAN", "before_relaxation": {"source": "a calculated one from the Alexandria database", "space_group": "Imm2", "cell": {"a": 4.419, "b": 4.688, "c": 12.938}, "sites": [["Sr", "2a", 0, 0, 0], ["Mg", "2b", 0, 0.5, 0.2428], ["Ag", "2a", 0, 0, 0.6044], ["In", "2a", 0, 0, 0.3891], ["In", "2b", 0, 0.5, 0.733]]}}, "values": {"formation_energy_eV_per_atom": -0.383, "energy_above_hull_meV_per_atom": 74, "cohesive_energy_eV_per_atom": 2.62, "band_gap_eV": 0.0, "states_at_fermi_level_per_eV_per_atom": 0.49, "unenhanced_sommerfeld_coefficient_mJ_per_K2_per_mol_of_atoms": 1.16, "density_g_per_cm3": 5.66, "volume_Å3_per_atom": 26.35, "magnetic_order": "none", "dimensions_of_bonding": 3, "is_polar": true, "nearest_neighbours_Å": {"Ag–In": 2.75, "Mg–Ag": 2.82, "Sr–Ag": 3.52}, "neighbours": {"Sr": "4 Ag at 3.52 Å, 8 In (4 at 3.53, 2 at 3.73 and 2 at 4.03 Å) and 4 Mg (2 at 3.83 and 2 at 3.94 Å)", "Mg": "2 Ag at 2.82 Å, 6 In (2 at 2.96 and 4 at 3.24 Å) and 4 Sr (2 at 3.83 and 2 at 3.94 Å)", "Ag": "3 In (1 at 2.75 and 2 at 2.83 Å), 2 Mg at 2.82 Å and 4 Sr at 3.52 Å", "In1": "1 Ag at 2.75 Å, 2 In at 2.95 Å, 2 Mg at 2.96 Å and 4 Sr at 3.53 Å", "In2": "2 Ag at 2.83 Å, 2 In at 2.95 Å, 4 Mg at 3.24 Å and 4 Sr (2 at 3.73 and 2 at 4.03 Å)"}, "lowest_mixture_of_other_formulas": [{"formula": "SrIn2", "space_group": "P6_3/mmc", "share_of_atoms": 0.6, "formation_energy_eV_per_atom": -0.621, "structure_is_from": "the Materials Project"}, {"formula": "MgAg", "space_group": "Pm-3m", "share_of_atoms": 0.4, "formation_energy_eV_per_atom": -0.211, "structure_is_from": "the Materials Project"}], "energy_above_that_mixture_meV_per_atom": 74}, "notes_on_the_results": {"notes": ["The formation energy is relative to fcc Sr (ferromagnetic in r²SCAN, unlike the real metal; the moments lower that metal by about 8 meV per Sr atom), hcp Mg, fcc Ag and tetragonal In.", "No moments survive from a start with parallel spins."]}, "run_times": {"relaxation_and_ground_state": ["The learned potential PET-MAD, first guess at the structure, which DFT may not use (5 atoms): 17 s on 4 vCPUs (AMD EPYC).", "r²SCAN single point, 4 runs (5 atoms): from 8 s (240 k-points, light settings) to 21 s (768 k-points) on 4 vCPUs (AMD EPYC), summing to 57 s.", "r²SCAN relaxation (5 atoms, 288 k-points, 5 steps): 22 s on 4 vCPUs (AMD EPYC).", "r²SCAN single point with band energies (5 atoms, 432 k-points, bands at 258 k-points): 33 s on 4 vCPUs (AMD EPYC).", "Together these used 8.6 vCPU-minutes."]}}